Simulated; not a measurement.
{"formula": "ScMg2Au", "space_group": "P4mm", "property": "Mössbauer parameters", "of": {"nucleus": "197Au"}, "method": {"name": "r²SCAN", "program": "dft", "known_error": "Those of linear gold(I) were 11 to 38% too small, and those of square-planar gold(III) up to 1.9 mm/s off, most of all where the measured one is near zero."}, "notes": ["Spin–orbit coupling is left out, which can move the gradients at and beside Au. In our tests it moved some heavy elements' by next to nothing, and Bi's in Bi₂Se₃ by over half.", "The line was fitted to shifts from −1.47 to +2.45 mm/s, so one outside that range may be further off."], "values": {"sites": {"Au": {"isomer_shift_mm_per_s": null, "quadrupole_splitting_mm_per_s": -0.99, "Vzz_1e21_V_per_m2": -9.29, "asymmetry": 0, "Vzz_axis": "along c"}}}, "structure": {"cell": {"a": 3.45, "c": 6.875}, "sites": [["Sc", "1a", 0, 0, 0], ["Mg", "1a", 0, 0, 0.4472], ["Mg", "1b", 0.5, 0.5, 0.7103], ["Au", "1b", 0.5, 0.5, 0.2148]], "relaxed_in": "r²SCAN", "starting_structure": "a calculated one from the Alexandria database"}, "ground_state": {"method": "r²SCAN", "program": "dft", "energy_above_hull_meV_per_atom": 86, "magnetic_order": "none"}, "notes_on_the_results": {"notes": ["The parameters are for atoms at rest. Velocities are for the γ ray of 77.3 keV. The splitting has the sign of eQVzz, for the ground level's tabulated quadrupole moment Q of +547 mb (Stone, IAEA, INDC(NDS)-0833, 2021).", "At Au the isomer shift comes out as +5.65 mm/s.", "By Löwdin's projections in the DFT code, Au's d orbitals hold 9.68 electrons, and dxy + dx²−y² − (dxz + dyz)/2 − dz² is 0.00, with z along the axis of Vzz. These counts move charge from anions to cations, so they compare only between sites with like neighbours, and to about 0.03 electron. A positive imbalance makes Vzz more positive, but uneven p orbitals, which aren't counted, often outweigh it.", "The isomer shift is against a source in Pt, from the density at the nucleus by a straight line that is fitted to the measured shifts of 12 sites. It misses those by nearly a fifth of their range, so the shift isn't given as a value."]}, "run_times": {"this_property": ["r²SCAN single point with electric field gradients (4 atoms, 12,288 k-points): 2.2 min on 4 vCPUs (Intel Xeon).", "r²SCAN single point with electric field gradients on a coarser k-mesh as a check (4 atoms, 4,624 k-points): 56 s on 4 vCPUs (Intel Xeon).", "r²SCAN single point (4 atoms, 2,560 k-points): 41 s on 4 vCPUs (Intel Xeon).", "Together these used 15 vCPU-minutes."]}}